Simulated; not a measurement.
{"formula": "Rb2SrNp2O7", "space_group": "I4/mmm", "property": "refractive index and optical absorption", "method": {"name": "r²SCAN by independent particles, moved to HSE06's gap, without excitons, local fields, phonons or spin–orbit coupling", "program": "dft", "known_error": "In our test on PbTe, whose gap spin–orbit coupling nearly closes, this method falsely made it a solar cell of 28% efficiency."}, "notes": ["Spin–orbit coupling, which is left out, splits a partly filled f shell, and may change the gap and this spectrum markedly.", "The onsets share the error of HSE06's gap. We have no test on such magnets, and in our tests on four magnetic dioxides of actinides HSE06 missed the measured gap by 0.3 eV on average.", "Coordinates of k are in the reciprocal axes of the conventional cell.", "The remaining notes are on the crystal's structure and ground state.", "A partly filled 5f shell has several states in r²SCAN, and a calculation can end in one that is up to 0.1 eV per atom above the lowest, with another gap and another ranking of the magnetic orders.", "The ground state's moments on neptunium are the spins alone, without the orbital moments that spin–orbit coupling brings. The real moments on neptunium, and their order, may be quite different, or they may vanish.", "r²SCAN puts the filled 5f levels of neptunium too high and the empty ones too low, so the real gap may be much wider than r²SCAN's, as it was by 1.5 to 2 eV in our tests of three dioxides.", "With spin–orbit coupling a gap in r²SCAN is usually too narrow, so it needn't be nearer the real one than the gap without.", "r²SCAN can choose the wrong magnetic order, or give one to a crystal that really has none."], "caution": "Some of these results are doubtful; see the notes after them.", "structure": {"cell": {"a": 4.338, "c": 22.411}, "sites": [["Rb", "4e", 0, 0, 0.1907], ["Sr", "2a", 0, 0, 0], ["Np", "4e", 0, 0, 0.4057], ["O", "2b", 0, 0, 0.5], ["O", "4e", 0, 0, 0.3182], ["O", "8g", 0, 0.5, 0.0826]], "relaxed_in": "r²SCAN", "starting_structure": "a calculated one from the Alexandria database"}, "values": {"refractive_index_at_long_wavelengths": 1.93, "electronic_permittivity": 3.74, "refractive_index_at_589_nm": 1.99, "refractive_index_at_589_nm_by_polarisation": {"across c": 2.0, "along c": 1.99}, "birefringence_at_long_wavelengths": 0.019, "birefringence_at_589_nm": 0.013, "abbe_number": null, "onset_of_direct_absorption_at_1_per_μm_eV": 3.1, "onset_above_band_gap_eV": 0.69, "onset_of_direct_absorption_at_10_per_μm_eV": 3.74, "direct_absorption_at_589_nm_per_μm": 0, "efficiency_of_an_ideal_solar_cell_0.5_μm_thick_by_direct_absorption_percent": 2.3}, "ground_state": {"method": "r²SCAN", "program": "dft", "energy_above_hull_meV_per_atom": 52, "magnetic_order": "antiferromagnetic"}, "notes_on_the_results": {"notes": ["Spin–orbit coupling takes much of r²SCAN's gap, so this spectrum, which lacks it, may be far from the real one.", "Every transition is moved up by 2.30 eV, which makes the least direct gap 3.10 eV, as in HSE06. The band gap in HSE06 is 2.40 eV, and without phonons nothing is absorbed between the two.", "The transition across r²SCAN's least direct gap, at the zone-boundary point k = (0.5, 0.5, 0), is weak: its Kane energy 2|p|²/m is 0.04 eV, as a mean over polarisations (0.06 across c and 0.00 along c). That is summed over the 2 transitions within about 0.03 eV of the lowest. The first transition at that point whose mean Kane energy is 1 eV or more lies 2.06 eV higher.", "Some polarisation reaches 1 per μm at 3.10 eV, and at 3.87 eV all of them do, a spread of 0.77 eV. By axis, it is first reached at 3.10 eV across c and 3.87 eV along c. In between, the strongest absorption falls back to 0.74 per μm, at 3.57 eV.", "Up to 10 eV, the mean ε₂, smoothed by 0.1 eV, has 9 peaks, of which the lowest in energy and the most prominent are 0.77 at 3.2 eV, 2.0 at 3.9 eV, 3.2 at 6.4 eV and 3.9 at 8.6 eV.", "The mean index rises by 0.0567 from 656 to 486 nm, for an Abbe number of 17.5, which doesn't count, since with phonons the crystal would absorb some of that light across its indirect gap.", "Sunlight (AM1.5G) offers 7.5 mA/cm² above the band gap of 2.40 eV, of which a film 500 nm thick on a mirror, with no reflection at its front, absorbs 1.2 by direct transitions. With only the radiative loss of a perfect absorber with that gap, a film's efficiency would be 2.3%. With so indirect a gap a real film also absorbs with a phonon's help, as silicon does, and could be far more efficient. That is as uncertain as the absorption near the edge.", "The shift exceeds the gap that it corrects, so the strength of the absorption near the edge is uncertain. Where that absorption is strong, the index is uncertain too, even at long wavelengths. In a magnet one shift for all transitions is crude, and those within an ion's own shell, which colour many such crystals, are missing. With Np, spin–orbit coupling could lower the edge by anything from almost nothing to about 1.2 eV, and no value from this spectrum is corrected for that. If p, d or f levels of Np form a band edge, spin–orbit coupling mixes them, which can brighten a weak or forbidden transition, though not one that parity forbids, and can shrink the spread between polarisations. r²SCAN misplaces the f levels of Np, so the transitions from or to them are unreliable."]}, "run_times": {"this_property": ["HSE06 single point with band energies, 2 runs (12 atoms, 49 k-points, bands at 5 k-points, spin-polarised): 2.9 to 3.0 min each on 16 vCPUs.", "PBEsol+U single point, 2 runs (12 atoms, 25 k-points, spin-polarised): 19 to 20 s each on 4 vCPUs (Intel Xeon).", "PBEsol+U search for the lowest filling of the orbitals (12 atoms, 25 k-points, spin-polarised, light settings): 45 s on 4 vCPUs (Intel Xeon).", "r²SCAN single point with independent-particle optics, 2 runs (12 atoms, 243 k-points, spin-polarised): 2.0 min (1 k-point for the optics, 46 empty bands) and 19 min (72 empty bands, k·p interpolation between the k-points) on 4 vCPUs (Intel Xeon).", "Together these used 3.1 vCPU-hours."]}}